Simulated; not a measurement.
{"formula": "MgZnMoO4", "space_group": "Imma", "property": "Bader charges", "method": {"name": "r²SCAN+U (U = 2.7 eV on Mo), with Bader's analysis of the density", "program": "our DFT code", "known_error": "In our tests on over 100 crystals, our DFT code's and VASP's mean charges of an element differed by 0.01 e in the median, and by about 0.3 e at most, in perchlorates, where our DFT code's match a calculation with all the electrons."}, "notes": ["Sites are numbered by element in the order of the structure's list, and are given only where an element's atoms differ by 0.05 e or more.", "A Bader charge is not an oxidation state: in a salt it's usually smaller, and in an alloy it also counts how the atoms share the space.", "Our own script averages the atoms' charges, and gives any maximum of the density on a bond between two like atoms of a non-metal or metalloid to those atoms.", "The remaining notes are on the crystal's structure and ground state.", "The gap in r²SCAN+U may be too narrow, but a U on Mo or W can also open a gap in a crystal that is really a metal.", "r²SCAN+U can choose the wrong magnetic order, or give one to a crystal that really has none."], "caution": "The crystal's structure or ground state is in some doubt; see the notes after the results.", "structure": {"cell": {"a": 6.059, "b": 5.993, "c": 8.604}, "sites": [["Mg", "4c", 0.25, 0.25, 0.25], ["Zn", "4e", 0, 0.25, 0.6335], ["Mo", "4a", 0, 0, 0], ["O", "8h", 0, 0.0143, 0.2307], ["O", "8i", 0.2393, 0.25, 0.0073]], "relaxed_in": "r²SCAN+U (U = 2.7 eV on Mo)", "starting_structure": "a calculated one from the Alexandria database"}, "values": {"mean_charges_e": {"Mg": 1.75, "Zn": 1.34, "Mo": 2.31, "O": -1.35}, "charges_of_unlike_sites_e": {"O1": -1.38, "O2": -1.32}, "mean_basin_volumes_Å3": {"Mg": 4.5, "Zn": 10.9, "Mo": 10.3, "O": 13.1}}, "ground_state": {"method": "r²SCAN+U", "program": "our DFT code", "energy_above_hull_meV_per_atom": 17, "magnetic_order": "antiferromagnetic"}, "notes_on_the_results": {"notes": ["The remaining notes are on the crystal's structure and ground state.", "A U works against bonds between atoms of Mo or W, and favours moments in their place: in our tests with r²SCAN, it removed the pairs of MoO₂'s measured structure, and took the real La₂Mo₂O₇ from 9 to 67 meV per atom above the hull. Here such atoms have moments and lie near enough to bond, so those moments, the structure and any gap may be false, and the crystal may seem more stable than it is."]}, "run_times": {"this_property": ["Our DFT code, r²SCAN+U single point with Bader charges (14 atoms, 288 k-points, spin-polarised): 28 s on 16 vCPUs (AMD EPYC)."]}}